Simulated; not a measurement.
{"formula": "Sr2YRhO6", "space_group": "Fm-3m", "property": "magnetocrystalline anisotropy and orbital moments", "method": {"name": "r²SCAN with spin–orbit coupling, by second variation with a local stand-in for r²SCAN's exchange–correlation kernel in the spins' response", "program": "dft", "known_error": "On 20 ferromagnetic metals in our tests, given their measured structures and orders, it had the measured easy direction for 15 and the anisotropy constant within a factor of two for 10, but another order can reverse its sign."}, "notes": ["These values belong to the calculated collinear order, which may well not be the real one, and another order would have others.", "The finest k-mesh has 343 points, with 85 empty bands and a smearing of 0.1 eV.", "By its cubic symmetry the crystal has no anisotropy of second order.", "The remaining notes are on the crystal's structure and ground state.", "Without a U, r²SCAN can turn an insulating oxide or halide with moments into a metal.", "r²SCAN can give a metal moments that are too large, or that the real one lacks, and can choose the wrong order."], "caution": "The crystal's structure or ground state is in some doubt; see the notes after the results.", "values": {"anisotropy_constant_MJ_per_m3": null}, "structure": {"cell": {"a": 8.205}, "sites": [["Sr", "8c", 0.25, 0.25, 0.25], ["Y", "4a", 0, 0, 0], ["Rh", "4b", 0.5, 0.5, 0.5], ["O", "24e", 0.2646, 0, 0]], "relaxed_in": "r²SCAN", "starting_structure": "a calculated one from the Alexandria database"}, "ground_state": {"method": "r²SCAN", "program": "dft", "energy_above_hull_meV_per_atom": 33, "magnetic_order": "ferromagnetic"}, "notes_on_the_results": {"notes": ["None of the figures below is given as a value, since it is an oxide or a halide that comes out as a metal, which is often false and then spoils the anisotropy.", "Spin–orbit coupling is added to the collinear state by second variation. In r²SCAN the spin moments within atomic spheres are Rh 0.95, O 0.12 μB. The net spin moment gives μ₀M = 0.17 T.", "Orbital moments within atomic spheres, in second variation, with the spins along a, and positive where parallel to the atom's spin: Rh 0.093; O 0.006 μB.", "The remaining notes are on the crystal's structure and ground state.", "The crystal lies 33 meV per atom above another structure of this formula, one from Alexandria in space group P2_1/c.", "The Rh ions lie on a symmetry axis and, by a rough count from the net moment, may have their d level partly filled. Uniform strains that split it led to no clearly lower state, but no run started from a Jahn–Teller distortion that alternates from ion to ion. So r²SCAN could have missed a gap that needs such a distortion, or an order of the orbitals or charges.", "The ground state leaves out spin–orbit coupling, which is strong on Rh, and can change or remove the moments, and with them the order and any gap."]}, "run_times": {"this_property": ["r²SCAN single point with force-theorem magnetic anisotropy (10 atoms, 7×7×7 k-mesh, spin-polarised): 33 s on 4 vCPUs (Intel Xeon)."]}}